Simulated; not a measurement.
{"formula": "Ba3P3I2", "space_group": "Pnma", "property": "electric field gradients and quadrupole couplings", "method": {"name": "r²SCAN+rVV10", "program": "dft", "known_error": "In our tests on 74 crystals, 83 quadrupole couplings of various elements lay typically 10% from the measured ones, and within 25% four times in five, though small ones can be far off."}, "notes": ["The gradients are for atoms at rest. Vzz is the tensor's principal value of largest size. A coupling is the size of eQVzz/h, for the isotope's tabulated quadrupole moment Q (Stone, IAEA, INDC(NDS)-0833, 2021). A site's number counts its element's sites in the structure's order.", "Spin–orbit coupling is left out, which can move the gradients at and beside I. In our tests it moved some heavy elements' by next to nothing, and Bi's in Bi₂Se₃ by over half."], "caution": "Some of these results are doubtful; see the notes after them.", "structure": {"cell": {"a": 17.328, "b": 4.527, "c": 14.151}, "sites": [["Ba", "4c", 0.1275, 0.25, 0.1179], ["Ba", "4c", 0.3414, 0.25, 0.2875], ["Ba", "4c", 0.3553, 0.25, 0.9602], ["P", "4c", 0.2161, 0.25, 0.6262], ["P", "4c", 0.2776, 0.25, 0.4952], ["P", "4c", 0.2897, 0.25, 0.7487], ["I", "4c", 0.0092, 0.25, 0.3645], ["I", "4c", 0.0302, 0.25, 0.8871]], "relaxed_in": "r²SCAN+rVV10", "starting_structure": "a measured one from the Crystallography Open Database"}, "values": {"sites": {"Ba1": {"Vzz_1e21_V_per_m2": 4.39, "asymmetry": 0.48, "isotope": "137Ba", "quadrupole_coupling_size_MHz": 25.0, "highest_NQR_line_MHz": 13.0}, "Ba2": {"Vzz_1e21_V_per_m2": -2.56, "asymmetry": 0.65, "isotope": "137Ba", "quadrupole_coupling_size_MHz": 14.6, "highest_NQR_line_MHz": 7.8}, "Ba3": {"Vzz_1e21_V_per_m2": -4.05, "asymmetry": 0.37, "isotope": "137Ba", "quadrupole_coupling_size_MHz": 23.1, "highest_NQR_line_MHz": 11.8}, "P1": {"Vzz_1e21_V_per_m2": 4.01, "asymmetry": 0.78}, "P2": {"Vzz_1e21_V_per_m2": -6.95, "asymmetry": 0.81}, "P3": {"Vzz_1e21_V_per_m2": -7.3, "asymmetry": 0.88}, "I1": {"Vzz_1e21_V_per_m2": -8.91, "asymmetry": 0.9, "Vzz_axis": "along b", "isotope": "127I", "quadrupole_coupling_size_MHz": 148, "highest_NQR_line_MHz": 39.8}, "I2": {"Vzz_1e21_V_per_m2": -7.28, "asymmetry": 0.67, "Vzz_axis": "at 71° to its shortest bond (to Ba)", "isotope": "127I", "quadrupole_coupling_size_MHz": 121, "highest_NQR_line_MHz": 33.9}}}, "ground_state": {"method": "r²SCAN+rVV10", "program": "dft", "energy_above_hull_meV_per_atom": 0, "magnetic_order": "none"}, "notes_on_the_results": {"notes": ["By Löwdin's projections, I1's p orbital along the axis of Vzz holds 1.83 electrons, and the two across it 1.77 each on average; I2's p orbital along the axis of Vzz holds 1.81 electrons, and the two across it 1.75 each on average. These counts move charge from anions to cations, so they compare only between sites with like neighbours, and to about 0.03 electron. In our tests an imbalance of under 0.2 electron followed the gradient poorly.", "At Ba1, Ba2, Ba3, P1, P2 and P3, a coarser mesh of k-points may change the gradient by up to a quarter, or by 0.04 × 10²¹ V/m² where it is small.", "Where the asymmetry is near 1, Vzz's sign and axis say little."]}, "run_times": {"this_property": ["r²SCAN+rVV10 single point with electric field gradients, 2 runs (32 atoms): 40 s (60 k-points) and 48 s (108 k-points) on 16 vCPUs (AMD EPYC).", "r²SCAN+rVV10 single point (32 atoms, 108 k-points): 65 s on 16 vCPUs (AMD EPYC).", "Together these used 41 vCPU-minutes."]}}